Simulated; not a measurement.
{"formula": "Ba2Sc2O5", "space_group": "Ima2", "property": "band gap", "method": {"name": "HSE06, without phonons or spin–orbit coupling, but for the values that name the coupling", "program": "dft"}, "caution": "The crystal's structure or ground state is in some doubt; see the notes after the results.", "values": {"band_gap_eV": 4.21, "gap_type": "direct", "valence_top_at": "Γ", "conduction_bottom_at": "Γ", "least_direct_gap_eV": 4.21, "band_gap_with_spin_orbit_eV": 4.21}, "structure": {"cell": {"a": 16.311, "b": 6.064, "c": 5.935}, "sites": [["Ba", "8c", 0.109, 0.0136, 0], ["Sc", "4a", 0, 0, 0.497], ["Sc", "4b", 0.25, 0.5676, 0.0267], ["O", "4b", 0.25, 0.6573, 0.3466], ["O", "8c", 0.0076, 0.7469, 0.2489], ["O", "8c", 0.1372, 0.0493, 0.4856]], "relaxed_in": "r²SCAN", "starting_structure": "a calculated one from the Alexandria database"}, "ground_state": {"method": "r²SCAN", "program": "dft", "energy_above_hull_meV_per_atom": 33, "band_gap_eV": 3.22, "magnetic_order": "none"}, "notes_on_the_results": {"notes": ["Spin–orbit coupling doesn't change the gap in r²SCAN on this structure, and so is taken not to change HSE06's.", "The remaining notes are on the crystal's structure and ground state.", "Another structure of this formula, one from the Materials Project in space group Pbam, lies 15 meV per atom below the crystal."], "on_the_method": {"known_error": "In our tests on crystals other than halides to which it gave 4 to 6 eV, HSE06 missed 14 measured band gaps by 0.4 eV on average, nearly always too narrow, and 28 edges of absorption by as much, either way."}}, "run_times": {"this_property": ["HSE06 single point with band energies (18 atoms, 32 k-points, bands at 4 k-points): 40 s on 16 vCPUs (AMD EPYC).", "r²SCAN+SOC single point with band energies (18 atoms, 32 k-points, with a search for the band edges over many further k-points): 71 s on 16 vCPUs (AMD EPYC).", "Together these used 30 vCPU-minutes.", "Of these, the runs added for a study of the band edges with spin–orbit coupling (methods run: r²SCAN+SOC) used 19 vCPU-minutes.", "A calculation may also rest on runs that weren't added for it."]}}